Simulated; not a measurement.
{"series": "Ions by the loss of X from Mo(O)X2, in the gas", "what_changes": "the ligand X", "about": "These values are gathered from the members' own records, and the series may have further members that aren't given here. A pair of members is compared in the methods that have both. The methods disagree on it if two put it in opposite orders, each by more than any stated margin, and it's otherwise too close to tell if one is within that margin. Signs are counted likewise. A percentage is null where the mean size is within the margin. Agreement between methods doesn't show that they're right.", "quantities": [{"quantity": "the threshold at 0 K of dissociative attachment, with the electron on what is lost, in eV", "methods_and_checks": ["A threshold is the least energy that an electron has to bring for the parts at rest, with no barrier or resonance calculated, and a negative one means that the step gives out energy. Single points in PySCF, in a triple-zeta basis with diffuse functions (quadruple zeta for CCSD(T)), on ωB97X-D3(BJ) structures, with a shared spin–orbit shift and, unless the value is vertical, zero-point energy. A member may never have been made. Each ion has the lowest form that any start reached. Other isomers weren't searched for, and may lie lower. Thresholds of attachment aren't checked against measurements."], "members": [{"member": "e⁻ + Mo(O)H2 → Mo(O)H + H⁻ (X = H)", "ωB97M-V": 2.22, "PBE0-D3(BJ)": 2.26, "r²SCAN-D4": 2.22, "B2GP-PLYP-D3(BJ)": 2.41, "CCSD(T)": 2.25}, {"member": "e⁻ + MoOF2 → MoOF + F⁻ (X = F)", "ωB97M-V": 2.25, "PBE0-D3(BJ)": 2.22, "r²SCAN-D4": 2.32, "B2GP-PLYP-D3(BJ)": 2.19, "CCSD(T)": 2.16}, {"member": "e⁻ + MoOCl2 → MoOCl + Cl⁻ (X = Cl)", "ωB97M-V": 0.82, "PBE0-D3(BJ)": 0.86, "r²SCAN-D4": 0.88, "B2GP-PLYP-D3(BJ)": 0.93, "CCSD(T)": 0.82}, {"member": "e⁻ + MoOBr2 → MoOBr + Br⁻ (X = Br)", "ωB97M-V": 0.5, "PBE0-D3(BJ)": 0.54, "r²SCAN-D4": 0.55, "B2GP-PLYP-D3(BJ)": 0.67, "CCSD(T)": 0.5}, {"member": "e⁻ + MoOI2 → MoOI + I⁻ (X = I)", "ωB97M-V": 0.1, "PBE0-D3(BJ)": 0.18, "r²SCAN-D4": 0.16, "B2GP-PLYP-D3(BJ)": 0.39, "CCSD(T)": 0.15}, {"member": "e⁻ + MoO(NH2)2 → MoO(NH2) + NH2⁻ (X = NH2, amido)", "note": "The methods disagree on the spin of MoO(NH2)2: the triplet is lower in PBE0-D3(BJ) and r²SCAN-D4, by up to 0.11 eV. The relaxed MoO(NH2)2 is taken as the singlet in every method.", "ωB97M-V": 3.03, "PBE0-D3(BJ)": 2.89, "r²SCAN-D4": 2.88, "B2GP-PLYP-D3(BJ)": 3.08, "CCSD(T)": 3.01}, {"member": "e⁻ + MoO(NMe2)2 → MoO(NMe2) + NMe2⁻ (X = NMe2, dimethylamido)", "ωB97M-V": 2.82, "PBE0-D3(BJ)": 2.66, "r²SCAN-D4": 2.64, "B2GP-PLYP-D3(BJ)": 3.04}, {"member": "e⁻ + MoO(OH)2 → MoO(OH) + OH⁻ (X = OH, hydroxo)", "note": "The singlet of MoO(OH)2 lies too close to its triplet to be sure of its spin.", "ωB97M-V": 2.69, "PBE0-D3(BJ)": 2.7, "r²SCAN-D4": 2.73, "B2GP-PLYP-D3(BJ)": 2.66, "CCSD(T)": 2.58}, {"member": "e⁻ + MoO(OMe)2 → MoO(OMe) + OCH3⁻ (X = OMe, methoxo)", "note": "The methods disagree on the spin of MoO(OMe)2: the triplet is lower in PBE0-D3(BJ) and r²SCAN-D4, by up to 0.10 eV. The relaxed MoO(OMe)2 is taken as the singlet in every method.", "ωB97M-V": 2.42, "PBE0-D3(BJ)": 2.19, "r²SCAN-D4": 2.22, "B2GP-PLYP-D3(BJ)": 2.53, "CCSD(T)": 2.46}, {"member": "e⁻ + MoO(acac)2 → MoO(acac) + acac⁻ (X = acac, acetylacetonato)", "note": "The quartet of MoO(acac) lies too close to its doublet to be sure of its spin.", "ωB97M-V": 1.73, "PBE0-D3(BJ)": 1.45, "r²SCAN-D4": 1.34, "B2GP-PLYP-D3(BJ)": 1.7}, {"member": "e⁻ + MoO(Me-amd)2 → MoO(Me-amd) + Me-amd⁻ (X = Me-amd, N,N'-dimethylacetamidinato)", "ωB97M-V": 3.01, "PBE0-D3(BJ)": 2.92, "r²SCAN-D4": 2.79, "B2GP-PLYP-D3(BJ)": 3.17}], "agreement": {"margin": 0.05, "all methods": {"on_each_member's_sign": {"agree": 11, "disagree": 0}, "on_each_pair's_order": {"agree": 49, "disagree": 5, "too_close_to_tell": 1}}, "PBE0-D3(BJ) against ωB97M-V": {"on_each_member's_sign": {"agree": 11, "disagree": 0}, "on_each_pair's_order": {"agree": 50, "disagree": 1, "too_close_to_tell": 4}, "mean_difference": -0.0655, "mean_absolute_difference_as_percent_of_the_mean_size": 5.3, "mean_absolute_difference_in_changes_between_members_as_percent_of_their_mean_size": 12.0}, "r²SCAN-D4 against ωB97M-V": {"on_each_member's_sign": {"agree": 11, "disagree": 0}, "on_each_pair's_order": {"agree": 50, "disagree": 2, "too_close_to_tell": 3}, "mean_difference": -0.0782, "mean_absolute_difference_as_percent_of_the_mean_size": 6.6, "mean_absolute_difference_in_changes_between_members_as_percent_of_their_mean_size": 14.8}, "B2GP-PLYP-D3(BJ) against ωB97M-V": {"on_each_member's_sign": {"agree": 11, "disagree": 0}, "on_each_pair's_order": {"agree": 52, "disagree": 0, "too_close_to_tell": 3}, "mean_difference": 0.107, "mean_absolute_difference_as_percent_of_the_mean_size": 6.6, "mean_absolute_difference_in_changes_between_members_as_percent_of_their_mean_size": 11.3}, "CCSD(T) against ωB97M-V": {"on_each_member's_sign": {"agree": 8, "disagree": 0}, "on_each_pair's_order": {"agree": 27, "disagree": 0, "too_close_to_tell": 1}, "mean_difference": -0.0125, "mean_absolute_difference_as_percent_of_the_mean_size": 2.4, "mean_absolute_difference_in_changes_between_members_as_percent_of_their_mean_size": 5.3}}}, {"quantity": "the threshold at 0 K of dissociative ionisation, in eV", "methods_and_checks": ["A threshold is the least energy that an electron has to bring for the parts at rest, with no barrier or resonance calculated, and a negative one means that the step gives out energy. Single points in PySCF, in a triple-zeta basis with diffuse functions (quadruple zeta for CCSD(T)), on ωB97X-D3(BJ) structures, with a shared spin–orbit shift and, unless the value is vertical, zero-point energy. A member may never have been made. Each ion has the lowest form that any start reached. Other isomers weren't searched for, and may lie lower. The check that follows covers only the members that are marked as within it. On 16 measured thresholds of dissociative ionisation (of halomethanes, three hydrides and three carbonyls), ωB97M-V is off by a mean of 0.25 eV (2.1%), which passes the limit of 3% that was set beforehand, as do its trends."], "members": [{"member": "e⁻ + Mo(O)H2 → Mo(O)H⁺ + H + 2 e⁻ (X = H)", "ωB97M-V": 10.84, "PBE0-D3(BJ)": 10.8, "r²SCAN-D4": 10.91, "B2GP-PLYP-D3(BJ)": 10.7, "CCSD(T)": 10.8}, {"member": "e⁻ + MoOF2 → MoOF⁺ + F + 2 e⁻ (X = F)", "ωB97M-V": 13.97, "PBE0-D3(BJ)": 13.97, "r²SCAN-D4": 14.22, "B2GP-PLYP-D3(BJ)": 13.96, "CCSD(T)": 14.04}, {"member": "e⁻ + MoOCl2 → MoOCl⁺ + Cl + 2 e⁻ (X = Cl)", "ωB97M-V": 12.66, "PBE0-D3(BJ)": 12.7, "r²SCAN-D4": 12.82, "B2GP-PLYP-D3(BJ)": 12.65, "CCSD(T)": 12.69}, {"member": "e⁻ + MoOBr2 → MoOBr⁺ + Br + 2 e⁻ (X = Br)", "ωB97M-V": 11.89, "PBE0-D3(BJ)": 12.01, "r²SCAN-D4": 12.11, "B2GP-PLYP-D3(BJ)": 11.99, "CCSD(T)": 11.98}, {"member": "e⁻ + MoO(NH2)2 → MoO(NH2)⁺ + NH2 + 2 e⁻ (X = NH2, amido)", "note": "The methods disagree on the spin of MoO(NH2)2: the triplet is lower in PBE0-D3(BJ) and r²SCAN-D4, by up to 0.11 eV. The relaxed MoO(NH2)2 is taken as the singlet in every method.", "ωB97M-V": 11.24, "PBE0-D3(BJ)": 11.07, "r²SCAN-D4": 11.14, "B2GP-PLYP-D3(BJ)": 11.25, "CCSD(T)": 11.39}, {"member": "e⁻ + MoO(NMe2)2 → MoO(NMe2)⁺ + NMe2 + 2 e⁻ (X = NMe2, dimethylamido)", "ωB97M-V": 10.4, "PBE0-D3(BJ)": 10.25, "r²SCAN-D4": 10.3, "B2GP-PLYP-D3(BJ)": 10.57}, {"member": "e⁻ + MoO(OH)2 → MoO(OH)⁺ + OH + 2 e⁻ (X = OH, hydroxo)", "note": "The singlet of MoO(OH)2 lies too close to its triplet to be sure of its spin.", "ωB97M-V": 12.25, "PBE0-D3(BJ)": 12.26, "r²SCAN-D4": 12.41, "B2GP-PLYP-D3(BJ)": 12.25, "CCSD(T)": 12.36}, {"member": "e⁻ + MoO(OMe)2 → MoO(OMe)⁺ + OCH3 + 2 e⁻ (X = OMe, methoxo)", "note": "The methods disagree on the spin of MoO(OMe)2: the triplet is lower in PBE0-D3(BJ) and r²SCAN-D4, by up to 0.10 eV. The relaxed MoO(OMe)2 is taken as the singlet in every method.", "ωB97M-V": 11.49, "PBE0-D3(BJ)": 11.28, "r²SCAN-D4": 11.36, "B2GP-PLYP-D3(BJ)": 11.59, "CCSD(T)": 11.72}, {"member": "e⁻ + MoO(acac)2 → MoO(acac)⁺ + acac + 2 e⁻ (X = acac, acetylacetonato)", "ωB97M-V": 10.91, "PBE0-D3(BJ)": 10.6, "r²SCAN-D4": 10.55, "B2GP-PLYP-D3(BJ)": 10.97}, {"member": "e⁻ + MoO(Me-amd)2 → MoO(Me-amd)⁺ + Me-amd + 2 e⁻ (X = Me-amd, N,N'-dimethylacetamidinato)", "ωB97M-V": 10.93, "PBE0-D3(BJ)": 10.87, "r²SCAN-D4": 10.82, "B2GP-PLYP-D3(BJ)": 11.1}], "agreement": {"margin": 0.05, "all methods": {"on_each_member's_sign": {"agree": 10, "disagree": 0}, "on_each_pair's_order": {"agree": 42, "disagree": 2, "too_close_to_tell": 1}}, "PBE0-D3(BJ) against ωB97M-V": {"on_each_member's_sign": {"agree": 10, "disagree": 0}, "on_each_pair's_order": {"agree": 43, "disagree": 1, "too_close_to_tell": 1}, "mean_difference": -0.077, "mean_absolute_difference_as_percent_of_the_mean_size": 1.0, "mean_absolute_difference_in_changes_between_members_as_percent_of_their_mean_size": 12.8}, "r²SCAN-D4 against ωB97M-V": {"on_each_member's_sign": {"agree": 10, "disagree": 0}, "on_each_pair's_order": {"agree": 42, "disagree": 2, "too_close_to_tell": 1}, "mean_difference": 0.006, "mean_absolute_difference_as_percent_of_the_mean_size": 1.4, "mean_absolute_difference_in_changes_between_members_as_percent_of_their_mean_size": 18.7}, "B2GP-PLYP-D3(BJ) against ωB97M-V": {"on_each_member's_sign": {"agree": 10, "disagree": 0}, "on_each_pair's_order": {"agree": 44, "disagree": 0, "too_close_to_tell": 1}, "mean_difference": 0.045, "mean_absolute_difference_as_percent_of_the_mean_size": 0.7, "mean_absolute_difference_in_changes_between_members_as_percent_of_their_mean_size": 9.0}, "CCSD(T) against ωB97M-V": {"on_each_member's_sign": {"agree": 7, "disagree": 0}, "on_each_pair's_order": {"agree": 21, "disagree": 0}, "mean_difference": 0.0914, "mean_absolute_difference_as_percent_of_the_mean_size": 0.9, "mean_absolute_difference_in_changes_between_members_as_percent_of_their_mean_size": 8.4}}}, {"quantity": "the threshold at 0 K of dissociative attachment, with the electron on what remains, in eV", "methods_and_checks": ["A threshold is the least energy that an electron has to bring for the parts at rest, with no barrier or resonance calculated, and a negative one means that the step gives out energy. Single points in PySCF, in a triple-zeta basis with diffuse functions (quadruple zeta for CCSD(T)), on ωB97X-D3(BJ) structures, with a shared spin–orbit shift and, unless the value is vertical, zero-point energy. A member may never have been made. Each ion has the lowest form that any start reached. Other isomers weren't searched for, and may lie lower. Thresholds of attachment aren't checked against measurements."], "members": [{"member": "e⁻ + Mo(O)H2 → Mo(O)H⁻ + H (X = H)", "note": "The triplet of Mo(O)H⁻ lies too close to its quintet to be sure of its spin.", "ωB97M-V": 1.79, "PBE0-D3(BJ)": 1.63, "r²SCAN-D4": 1.62, "B2GP-PLYP-D3(BJ)": 1.84, "CCSD(T)": 1.77}, {"member": "e⁻ + MoOF2 → MoOF⁻ + F (X = F)", "ωB97M-V": 4.2, "PBE0-D3(BJ)": 4.31, "r²SCAN-D4": 4.52, "B2GP-PLYP-D3(BJ)": 4.26, "CCSD(T)": 4.14}, {"member": "e⁻ + MoOCl2 → MoOCl⁻ + Cl (X = Cl)", "note": "The methods disagree on the spin of MoOCl⁻: the quintet is lower in PBE0-D3(BJ) and r²SCAN-D4, by up to 0.12 eV. The relaxed MoOCl⁻ is taken as the triplet in every method.", "ωB97M-V": 2.88, "PBE0-D3(BJ)": 3.08, "r²SCAN-D4": 3.19, "B2GP-PLYP-D3(BJ)": 2.99, "CCSD(T)": 2.84}, {"member": "e⁻ + MoOBr2 → MoOBr⁻ + Br (X = Br)", "note": "The methods disagree on the spin of MoOBr⁻: the quintet is lower in PBE0-D3(BJ) and r²SCAN-D4, by up to 0.18 eV. The relaxed MoOBr⁻ is taken as the triplet in every method.", "ωB97M-V": 2.16, "PBE0-D3(BJ)": 2.47, "r²SCAN-D4": 2.58, "B2GP-PLYP-D3(BJ)": 2.41, "CCSD(T)": 2.21}, {"member": "e⁻ + MoO(NH2)2 → MoO(NH2)⁻ + NH2 (X = NH2, amido)", "note": "The methods disagree on the spin of MoO(NH2)2: the triplet is lower in PBE0-D3(BJ) and r²SCAN-D4, by up to 0.11 eV. The relaxed MoO(NH2)2 is taken as the singlet in every method. In the reference determinant of B2GP-PLYP-D3(BJ), MoO(NH2)⁻ is a mixture of spins (⟨S²⟩ is 2.26, against 2.00 for a pure triplet), which makes B2GP-PLYP-D3(BJ) less sure.", "ωB97M-V": 2.76, "PBE0-D3(BJ)": 2.72, "r²SCAN-D4": 2.76, "B2GP-PLYP-D3(BJ)": 2.91, "CCSD(T)": 2.78}, {"member": "e⁻ + MoO(NMe2)2 → MoO(NMe2)⁻ + NMe2 (X = NMe2, dimethylamido)", "note": "In the reference determinant of B2GP-PLYP-D3(BJ), MoO(NMe2)⁻ is a mixture of spins (⟨S²⟩ is 2.22, against 2.00 for a pure triplet), which makes B2GP-PLYP-D3(BJ) less sure.", "ωB97M-V": 2.43, "PBE0-D3(BJ)": 2.44, "r²SCAN-D4": 2.45, "B2GP-PLYP-D3(BJ)": 2.78}, {"member": "e⁻ + MoO(OH)2 → MoO(OH)⁻ + OH (X = OH, hydroxo)", "note": "The singlet of MoO(OH)2 lies too close to its triplet to be sure of its spin.", "ωB97M-V": 3.33, "PBE0-D3(BJ)": 3.45, "r²SCAN-D4": 3.57, "B2GP-PLYP-D3(BJ)": 3.42, "CCSD(T)": 3.3}, {"member": "e⁻ + MoO(OMe)2 → MoO(OMe)⁻ + OCH3 (X = OMe, methoxo)", "note": "The methods disagree on the spin of MoO(OMe)2: the triplet is lower in PBE0-D3(BJ) and r²SCAN-D4, by up to 0.10 eV. The relaxed MoO(OMe)2 is taken as the singlet in every method.", "ωB97M-V": 2.83, "PBE0-D3(BJ)": 2.78, "r²SCAN-D4": 2.88, "B2GP-PLYP-D3(BJ)": 3.09, "CCSD(T)": 2.98}, {"member": "e⁻ + MoO(acac)2 → MoO(acac)⁻ + acac (X = acac, acetylacetonato)", "note": "In ωB97M-V, MoO(acac)⁻ is a mixture of spins (⟨S²⟩ is 0.64, against 0.00 for a pure singlet), and no energy is corrected for that.", "ωB97M-V": 3.47, "PBE0-D3(BJ)": 3.16, "r²SCAN-D4": 2.94, "B2GP-PLYP-D3(BJ)": 3.69}, {"member": "e⁻ + MoO(Me-amd)2 → MoO(Me-amd)⁻ + Me-amd (X = Me-amd, N,N'-dimethylacetamidinato)", "note": "The methods disagree on the spin of MoO(Me-amd)⁻: the singlet is lower in r²SCAN-D4 and B2GP-PLYP-D3(BJ), by up to 0.22 eV. The relaxed MoO(Me-amd)⁻ is taken as the triplet in every method. Its own record has more doubts.", "ωB97M-V": 4.36, "PBE0-D3(BJ)": 4.26, "r²SCAN-D4": 4.11, "B2GP-PLYP-D3(BJ)": 4.77}], "agreement": {"margin": 0.05, "all methods": {"on_each_member's_sign": {"agree": 10, "disagree": 0}, "on_each_pair's_order": {"agree": 40, "disagree": 5}}, "PBE0-D3(BJ) against ωB97M-V": {"on_each_member's_sign": {"agree": 10, "disagree": 0}, "on_each_pair's_order": {"agree": 41, "disagree": 1, "too_close_to_tell": 3}, "mean_difference": 0.009, "mean_absolute_difference_as_percent_of_the_mean_size": 4.7, "mean_absolute_difference_in_changes_between_members_as_percent_of_their_mean_size": 21.9}, "r²SCAN-D4 against ωB97M-V": {"on_each_member's_sign": {"agree": 10, "disagree": 0}, "on_each_pair's_order": {"agree": 40, "disagree": 4, "too_close_to_tell": 1}, "mean_difference": 0.041, "mean_absolute_difference_as_percent_of_the_mean_size": 7.6, "mean_absolute_difference_in_changes_between_members_as_percent_of_their_mean_size": 35.4}, "B2GP-PLYP-D3(BJ) against ωB97M-V": {"on_each_member's_sign": {"agree": 10, "disagree": 0}, "on_each_pair's_order": {"agree": 44, "disagree": 0, "too_close_to_tell": 1}, "mean_difference": 0.195, "mean_absolute_difference_as_percent_of_the_mean_size": 6.5, "mean_absolute_difference_in_changes_between_members_as_percent_of_their_mean_size": 14.9}, "CCSD(T) against ωB97M-V": {"on_each_member's_sign": {"agree": 7, "disagree": 0}, "on_each_pair's_order": {"agree": 20, "disagree": 0, "too_close_to_tell": 1}, "mean_difference": 0.01, "mean_absolute_difference_as_percent_of_the_mean_size": 1.9, "mean_absolute_difference_in_changes_between_members_as_percent_of_their_mean_size": 8.9}}}]}